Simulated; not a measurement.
{"formula": "SrSiP2", "space_group": "I-42d", "property": "large polarons", "method": {"name": "r²SCAN, by Fröhlich's model and Feynman's solution of it, from the band masses, the Born charges and the vibrations at Γ", "program": "dft", "known_error": "In our tests on six simple semiconductors and halides, the electrons' coupling lay within 20% of the value that follows from measurements in five (listed by Devreese, arXiv:cond-mat/0004497) and was half of it in CuCl (whose measured phonon we took from memory), and holes, edges of d or f bands and compounds of Pb, Bi or Po weren't tested."}, "notes": ["Masses are in electron masses, at the polar phonons' energy from each band edge, and α is the Fröhlich coupling. The model leaves out short-range forces, which can trap a carrier whatever its α.", "Here k is in the reciprocal vectors of the cell that is given.", "The remaining notes are on the crystal's structure and ground state.", "The gap in r²SCAN is typically 20 to 30% too narrow, by our tests."], "values": {"electron_frohlich_coupling": 0.903, "electron_polaron_binding_meV": 25, "electron_polaron_mass_m_e": 0.63, "hole_frohlich_coupling": 0.788, "hole_polaron_binding_meV": 23, "hole_polaron_mass_m_e": 0.51, "mean_longitudinal_polar_phonon_meV": 28}, "structure": {"cell": {"a": 6.85, "c": 7.84}, "sites": [["Sr", "4a", 0, 0, 0], ["Si", "4b", 0, 0, 0.5], ["P", "8d", 0.3424, 0.25, 0.125]], "relaxed_in": "r²SCAN", "starting_structure": "a calculated one from the Alexandria database"}, "ground_state": {"method": "r²SCAN", "program": "dft", "energy_above_hull_meV_per_atom": 15, "magnetic_order": "none"}, "notes_on_the_results": {"notes": ["ε∞ is 8.50 and ε₀ is 15.5, and 1/ε∞ − 1/ε₀, as a mean over directions, is 0.0527. The longitudinal polar modes that screen most lie between 13 and 65 meV. One mean stands for them only roughly.", "Electrons, at Γ: the conductivity mass is 0.54, and α uses ⟨√m⟩² = 0.54. Summed over the polar modes, α is 0.90, and with a mean phonon of 28 meV the length √(ħ/2mω) is 15.9 Å. The polaron is bound by 25.4 meV, and its mass is 0.63. Another valley at a point near k = (0.63, 0, 0), 0.12 eV further from the gap, is left out.", "Holes, at Γ: the conductivity mass is 0.43, and α uses ⟨√m⟩² = 0.45. Summed over the polar modes, α is 0.79, and with a mean phonon of 29 meV the length √(ħ/2mω) is 17.1 Å. The polaron is bound by 22.8 meV, and its mass is 0.51. With the band's anisotropy, the coupling is taken to add to the polaron's mass as α = 0.91 would in a round band.", "The remaining notes are on the crystal's structure and ground state.", "The crystal lies 15 meV per atom above another structure of this formula, one from Alexandria in space group C2/c."]}, "run_times": {"this_property": ["r²SCAN DFPT Γ-point phonons, permittivity and Born charges with their ground state (8 atoms, 5×5×5 k-mesh, further k-points of its own for the field's response): 13 s on 16 vCPUs (AMD EPYC).", "r²SCAN single point with band energies, 4 runs (8 atoms, 75 k-points): from 8 s (bands at 25 k-points) to 15 s (bands at 49 k-points) on 4 vCPUs (Intel Xeon), summing to 41 s.", "Together these used 6.2 vCPU-minutes."]}}